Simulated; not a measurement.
{"material": "amorphous Sb₁₈Si₇Te₇₀Se₅", "family": "selector and phase-change alloys", "design": {"base": "Te", "second": "Se", "second_percent": 5, "third": "Si", "third_percent": 7, "fourth": "Sb", "fourth_percent": 18}, "nominal_atomic_percent": {"Sb": 18.0, "Se": 5.0, "Si": 7.0, "Te": 70.0}, "method": "One cell of this glass, which learned potentials quenched from the melt and DFT then relaxed. One cell's values scatter about the glass's. The melts were cooled under a load, which was chosen to bring six trial glasses near their measured densities. So fast a quench leaves more disorder than a real glass has, and the composition may really crystallise or unmix. VASP then calculated the cells in r²SCAN+rVV10 at one k-point, without spin. A learned potential proposes how the ions follow a strain or a field, and directions in which it slides are pinned. That can leave one cell's modulus a fifth too high. The moduli are Voigt's averages, an upper bound. Neighbours are counted within 0.4 Å of the sum of their covalent radii but not across four-membered rings, and their means are over the atoms. The mean bond length averages each kind of bond's median. The formation energy is from the elements' crystals and molecules, with no correction. The electrons' responses are plain r²SCAN's. The spectrum is of independent electrons on a finer mesh, with the empty bands raised by HSE06's shift. Tauc's line is fitted where α is 100,000 to 400,000 per cm. The index is at 1550 nm, from that spectrum alone. The index leaves out the defects' absorption, below the Tauc gap or under 0.25 eV in r²SCAN. A nearly gapless cell's index can be a fifth from the others'.", "check_against_measurements": {"summary": "Against measurements on chalcogenide films and glasses, this method's mean error, and its root-mean-square error in a change, were: density 3% low and 4% (32 cases, and 1 with no value); Young's modulus 14% low and 20% (32 cases); index 7% high and 11% (18 cases); dielectric constant κ 4% high and 24% (8 cases, and 2 with no value); Tauc gap 22% low and 29% (27 cases). Over amorphous materials of all sorts, they were 1% high and 2% for 50 bond lengths, and 1% high and 13% for 53 coordination numbers. Between like materials the Tauc gap did no better than predicting no change. There were too few cases to judge dielectric constant κ. No formation energy or thermal conductivity was compared.", "properties": {"density": {"bar": "met", "least_change_taken_as_resolved": "10%"}, "Young's modulus": {"bar": "missed, with an error in a change of 20%, against a bar of 13% and 44% for predicting no change", "least_change_taken_as_resolved": "22%"}, "refractive index": {"bar": "missed, with an error in a change of 11%, against a bar of 3.5% and 22% for predicting no change", "least_change_taken_as_resolved": "13%"}, "mean bond length": {"bar": "missed, with an error in a change of 2.7% among films, against a bar of 2% and 22% for predicting no change", "least_change_taken_as_resolved": "4%"}, "mean coordination number": {"bar": "missed, with an error in a change of 13% (15% among films), against a bar of 10% and 69% for predicting no change", "least_change_taken_as_resolved": "17%"}}, "failed": {"Tauc gap, between like materials": "an error in a change of 29%, against a bar of 9% and 24% for predicting no change"}}, "atoms_in_the_cell": {"Sb": 18, "Se": 5, "Si": 7, "Te": 70}, "density_g_per_cm3": 5.467, "youngs_modulus_gpa": 19.913, "mean_coordination": 2.38, "mean_bond_length_angstrom": 2.754, "formation_energy_ev_per_atom": 0.011, "bulk_modulus_gpa": 15.568, "shear_modulus_gpa": 7.737, "failures": [], "structure_from_the_learned_potential": {"cubic_cell_side_angstrom": 15.05, "positions_angstrom": {"Sb": [[14.553, 1.848, 5.087], [1.029, 4.542, 11.964], [3.46, 8.771, 10.275], [14.604, 12.178, 5.688], [3.792, 5.59, 3.715], [0.83, 10.821, 12.693], [11.529, 2.328, 9.132], [12.695, 6.354, 1.784], [3.553, 1.317, 3.572], [4.964, 6.743, 7.362], [8.028, 4.503, 9.121], [7.75, 14.088, 3.446], [0.705, 4.65, 8.0], [5.716, 0.958, 10.234], [9.067, 13.338, 14.958], [8.846, 7.513, 3.08], [12.398, 13.293, 10.201], [9.041, 3.32, 12.423]], "Se": [[3.853, 11.3, 14.115], [1.748, 14.437, 8.681], [3.188, 10.776, 2.769], [3.481, 12.133, 10.713], [0.041, 10.027, 4.259]], "Si": [[12.902, 9.454, 4.6], [9.357, 7.634, 7.325], [4.293, 12.632, 3.51], [2.091, 13.962, 10.904], [3.501, 12.958, 8.57], [2.393, 11.641, 0.806], [4.118, 9.022, 13.785]], "Te": [[10.33, 3.758, 14.87], [1.007, 8.659, 8.12], [11.883, 11.528, 5.572], [6.002, 7.272, 4.281], [7.607, 7.776, 9.13], [11.936, 2.061, 3.318], [14.257, 3.41, 0.634], [10.573, 9.736, 13.958], [12.719, 14.897, 7.921], [9.978, 12.579, 8.911], [13.463, 5.248, 12.873], [6.106, 1.108, 5.0], [7.912, 10.419, 14.338], [0.168, 13.664, 12.439], [10.892, 0.904, 11.531], [3.022, 11.08, 6.936], [3.527, 0.617, 12.078], [12.129, 14.325, 2.974], [2.269, 2.591, 5.812], [6.234, 11.874, 4.879], [14.853, 6.471, 3.664], [7.202, 10.492, 2.04], [2.142, 7.005, 1.881], [0.871, 3.052, 2.933], [7.351, 14.51, 12.831], [10.372, 6.551, 14.452], [8.738, 1.743, 8.537], [14.159, 11.192, 9.291], [2.362, 14.16, 0.659], [9.549, 14.36, 5.624], [3.92, 2.682, 8.886], [5.036, 14.104, 1.551], [12.797, 0.342, 0.046], [13.331, 1.616, 12.612], [12.776, 7.48, 6.137], [11.45, 8.509, 8.379], [8.912, 9.189, 5.404], [5.587, 3.85, 7.037], [5.02, 3.761, 1.795], [5.788, 13.953, 8.215], [5.28, 9.781, 8.008], [15.034, 2.727, 10.026], [5.086, 3.558, 12.791], [9.296, 5.205, 6.68], [4.87, 7.909, 0.83], [7.168, 3.193, 3.441], [2.362, 7.078, 6.138], [2.773, 14.005, 4.978], [9.088, 0.743, 1.342], [8.378, 11.446, 10.808], [9.482, 8.927, 11.285], [2.087, 7.897, 12.857], [1.313, 2.526, 14.033], [9.566, 11.877, 2.569], [11.781, 12.987, 14.114], [14.867, 13.952, 3.455], [5.784, 9.115, 11.951], [13.402, 4.019, 6.543], [13.985, 7.53, 14.337], [6.987, 5.538, 12.58], [10.454, 5.252, 3.557], [13.486, 9.753, 11.615], [6.824, 1.748, 14.366], [7.582, 6.703, 0.071], [10.009, 1.989, 5.524], [0.08, 10.78, 0.378], [10.489, 5.028, 10.626], [14.693, 6.7, 9.634], [3.864, 6.036, 9.916], [11.759, 9.017, 2.338]]}}, "structure_relaxed_by_dft": {"cubic_cell_side_angstrom": 15.266, "positions_angstrom": {"Sb": [[14.867, 1.749, 5.212], [0.975, 4.393, 11.985], [3.55, 9.202, 10.484], [14.765, 12.407, 5.814], [3.627, 5.764, 3.999], [0.965, 11.003, 12.719], [12.11, 2.398, 9.041], [13.239, 6.175, 1.681], [3.598, 1.256, 3.687], [4.823, 6.928, 7.479], [8.142, 4.745, 9.14], [7.858, 14.295, 3.551], [0.766, 4.566, 7.982], [5.972, 1.05, 10.061], [8.909, 13.636, 15.213], [9.665, 7.766, 2.949], [12.358, 13.387, 10.154], [9.313, 3.257, 12.324]], "Se": [[3.888, 11.248, 14.4], [1.682, 14.785, 8.886], [3.113, 10.868, 2.83], [3.778, 12.884, 10.973], [15.233, 10.209, 4.425]], "Si": [[13.051, 9.607, 4.732], [9.541, 7.742, 7.38], [4.309, 12.685, 3.574], [2.041, 14.402, 11.136], [3.492, 13.382, 8.742], [2.407, 11.701, 0.821], [4.194, 8.966, 14.146]], "Te": [[10.603, 3.68, 14.794], [0.911, 8.606, 8.537], [12.046, 11.695, 5.691], [5.793, 7.371, 4.732], [7.679, 7.993, 9.066], [12.094, 2.018, 3.574], [14.157, 3.373, 1.064], [10.84, 9.762, 13.98], [12.956, 15.053, 7.945], [9.963, 12.461, 8.905], [13.807, 5.269, 13.132], [6.16, 1.278, 5.091], [8.214, 10.493, 14.627], [0.103, 13.699, 12.577], [11.118, 1.012, 11.424], [2.847, 11.371, 7.326], [3.193, 1.104, 12.267], [12.276, 14.546, 3.042], [2.368, 2.42, 6.043], [6.23, 11.779, 4.857], [15.179, 6.776, 3.627], [7.316, 10.503, 2.094], [2.267, 7.173, 1.968], [0.824, 3.07, 3.045], [7.635, 15.151, 12.981], [10.674, 6.476, 14.547], [8.4, 1.841, 8.761], [14.209, 11.389, 9.317], [2.437, 14.224, 0.646], [9.564, 14.56, 5.799], [4.182, 3.142, 9.245], [5.068, 14.192, 1.626], [12.804, 0.318, 15.26], [13.521, 1.491, 12.76], [12.908, 7.584, 6.248], [11.62, 8.625, 8.471], [9.145, 9.223, 5.377], [5.578, 4.155, 7.079], [4.909, 4.047, 2.082], [5.658, 14.417, 7.918], [5.183, 9.969, 8.168], [14.979, 2.613, 10.034], [5.329, 3.732, 13.217], [9.515, 5.3, 6.729], [5.115, 7.886, 0.915], [7.139, 3.363, 3.457], [2.041, 7.142, 6.441], [2.835, 14.13, 5.039], [9.182, 0.727, 1.565], [8.601, 11.569, 11.081], [9.592, 8.989, 11.495], [2.276, 7.525, 13.076], [1.299, 2.308, 13.976], [9.548, 12.104, 2.609], [11.614, 13.285, 14.284], [14.964, 14.11, 3.518], [5.837, 9.292, 12.286], [13.709, 4.093, 6.452], [14.808, 7.571, 14.414], [7.218, 5.673, 12.703], [11.078, 5.374, 3.479], [13.887, 9.815, 11.583], [6.816, 1.894, 14.743], [7.912, 6.729, 15.179], [10.07, 1.951, 5.733], [0.129, 10.825, 0.184], [10.693, 5.041, 10.609], [14.843, 6.44, 9.75], [3.986, 6.428, 10.421], [12.047, 9.23, 2.358]]}}, "run_times": ["melt and quench on a learned NEP in LAMMPS, and an anneal on PET-MAD-S 1.6, 6 runs (100 atoms): 1,003 to 1,088 s each on 4 vCPUs (AMD EPYC).", "r²SCAN+rVV10 relaxation in VASP, 6 runs (100 atoms): 894 to 3,048 s each on 16 vCPUs (AMD EPYC, Intel Xeon).", "r²SCAN response to a field in VASP, with no result, 3 runs: 85 to 10,425 s each on 16 vCPUs (AMD EPYC).", "r²SCAN+rVV10 elastic constants in VASP, 6 runs (100 atoms): 939 to 1,792 s each on 16 vCPUs (AMD EPYC, Intel Xeon).", "HSE06 levels in VASP, 4 runs (100 atoms): 157 to 210 s each on 16 vCPUs (AMD EPYC, Intel Xeon).", "r²SCAN optical spectrum in VASP, 4 runs (100 atoms): 483 to 877 s each on 16 vCPUs (AMD EPYC, Intel Xeon).", "r²SCAN response to a field in VASP (100 atoms): 2,396 s on 16 vCPUs (Intel Xeon).", "r²SCAN+rVV10 force constants in VASP (100 atoms): 1,109 s on 16 vCPUs (AMD EPYC)."]}